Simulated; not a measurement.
{"formula": "SrCa2P2", "space_group": "P-3m1", "property": "point defect", "of": {"defect": "Nd on Ca's site"}, "method": {"name": "HSE06 supercell at one k-point, with the atoms held where r²SCAN+rVV10 left them after a search in PBEsol, and corrected for its size, with the 4f electrons of Nd held in the core, as many as Nd³⁺ has", "program": "VASP 6.6.1, with our DFT code for the band gap and the permittivities, and pydefect 0.10.1 for the correction", "known_error": "This sort of defect wasn't checked systematically, but donors' levels deeper than 0.1 eV were 0.3 eV from measured ones on average, and anion vacancies' 0.5 eV; any level at which the 4f shell of Nd gains or loses an electron is missing, and so is any charge that needs one."}, "notes": ["Charges from +1 to −1 were calculated, in a supercell of 50 atoms whose images lie 11.0 Å apart. There, at one mean-value k-point, away from Γ, VASP relaxed eight defect structures with PBEsol, and then, with r²SCAN+rVV10, the best at each charge that the defect held. A relaxation stops, often at its first step in the second functional, once it is predicted to gain under 4 meV more in the first or 8 meV in the second, and that gain is counted. One that runs out of steps may have up to 50 meV left. The size correction (after Kumagai and Oba) uses a static permittivity of 12.0 to 14.9 by axis.", "Only the nearest neighbours are listed, so longer bonds may be left out.", "The remaining notes are on the crystal's structure and ground state.", "The gap in r²SCAN+rVV10 is typically 20 to 30% too narrow, by our tests."], "caution": "Some of these results are doubtful; see the notes after them.", "values": {"host_band_gap_eV": 2.32, "stable_charges": [1, 0], "further_charges_may_be_stable": true, "transition_levels": [{"charges": "+1/0", "above_valence_band_eV": null, "below_conduction_band_eV": null}]}, "structure": {"cell": {"a": 4.689, "c": 7.435}, "sites": [["Sr", "1a", 0, 0, 0], ["Ca", "2d", "1/3", "2/3", 0.3532], ["P", "2d", "1/3", "2/3", 0.7555]], "relaxed_in": "r²SCAN+rVV10", "starting_structure": "a calculated one from the Alexandria database"}, "ground_state": {"method": "r²SCAN+rVV10", "program": "our DFT code", "energy_above_hull_meV_per_atom": 0, "magnetic_order": "none"}, "notes_on_the_results": {"notes": ["VASP then ran HSE06 on four of the defect's structures and on the perfect cell, with the atoms held. Those are the states that were stable in r²SCAN or might become so, and the hybrid hasn't tested any other charge. The valence-band top is the perfect cell's highest level, moved by r²SCAN's step from its k-point to the true top, and the gap of 2.3 eV is HSE06's by our DFT code.", "As the Fermi level rises through the gap, the defect's charge goes from +1 to 0. (+1/0) isn't settled: at a charge of 0, the study in r²SCAN, with self-interaction taken out, traps its electron, and the hybrid binds it less than that study does, and by under 0.6 eV if at all, on a structure from that study. It isn't known whether the defect can turn negative.", "Counting from the valence-band top, the study from r²SCAN+rVV10's energies, in the same gap, has (+1/0) at 1.98 eV. That study's energy at a charge of 0 isn't plain r²SCAN's, whose self-interaction tends to spread a carrier. The trapped electron's energy is taken from its orbital, as calculated in the same structure without that carrier. Not all of that study's levels are settled.", "At a charge of +1, it has 4 P at 2.81 to 2.90 Å, where Ca had 4 P at 2.83 to 2.99 Å.", "With self-interaction taken out, the study in r²SCAN traps an electron 0.34 eV from the conduction-band bottom, at a charge of 0. Methods can differ by half an eV or more on such a carrier, even on one structure.", "The 4f electrons of Nd are held in the core, so any band edge, level or trapping that they would bring is left out. At a charge of −1 the extra electrons spread widely from each of the search's usual starting structures that settled in PBEsol, whose conduction band lies too low. So three distorted starting structures were relaxed again at a k-point where that band lies 0.22 eV higher. None gave a settled structure with those electrons localised in the gap. A DX centre isn't ruled out.", "These further numbers aren't settled. A state at a charge of 0 isn't counted, since a carrier is bound less than in r²SCAN with its self-interaction taken out. If it is counted, then by HSE06's own states, at +1, 0 and −1, (+1/0) lies 0.21 eV below the conduction-band bottom.", "No starting structure put a second electron into the first one's distortion, so a state with two may lie lower than any here, which would deepen its level or add one."]}, "run_times": {"this_property": ["Our DFT code, r²SCAN single point, 2 runs (5 atoms): 5 s (75 k-points) and 7 s (320 k-points) on 4 vCPUs (AMD EPYC).", "Our DFT code, r²SCAN single point with band energies, 2 runs (5 atoms, 75 k-points): 5 s (bands at 21 k-points) and 9 s (bands at 68 k-points) on 4 vCPUs (AMD EPYC).", "Our DFT code, HSE06 single point with band energies (5 atoms, 75 k-points, bands at 4 k-points): 29 s on 16 vCPUs (AMD EPYC).", "Our DFT code, r²SCAN single point with band energies (5 atoms, 144 k-points, bands at 4 k-points): 7 s on 4 vCPUs (AMD EPYC).", "Our DFT code, r²SCAN DFPT Γ-point phonons, permittivity and Born charges with their ground state (5 atoms, 144 k-points, further k-points of its own for the field's response): 12 s on 16 vCPUs (AMD EPYC).", "pydefect, finite-size charge corrections, 15 runs: 2 to 3 s each on 4 vCPUs (AMD EPYC), summing to 33 s.", "Its runs, timed or not, include those on the perfect crystal, and the semilocal search for the defect's structures."]}}